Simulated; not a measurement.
{"formula": "Mg14CoSb", "space_group": "P-6m2", "property": "Mössbauer parameters", "of": {"nucleus": "121Sb"}, "method": {"name": "r²SCAN", "program": "dft", "known_error": "These runs use the DFT code's usual PAW data, as the ground state did."}, "notes": ["The parameters are for atoms at rest. Velocities are for the γ ray of 37.13 keV. The coupling is eQVzz, for the ground level's tabulated quadrupole moment Q of −543 mb (Stone, IAEA, INDC(NDS)-0833, 2021).", "The hyperfine field rests on the calculated magnetic order, leaves out its orbital and dipolar parts, and isn't given as a value. At Sb in Pd₂MnSb it was 15% too large (Phys. Rev. C 13, OSTI 7362589).", "Spin–orbit coupling is left out, which can move the gradients at and beside Sb. In our tests it moved some heavy elements' by next to nothing, and Bi's in Bi₂Se₃ by over half.", "The gradients are those of the magnetic state, whose order, uneven filling of the orbitals or slight distortion can give a site a gradient or an asymmetry that the structure's symmetry forbids.", "The remaining notes are on the crystal's structure and ground state.", "r²SCAN puts the magnetic metals Cr, Fe and Co too low in energy beside many of their compounds, so one that has been made can seem unstable, most of all where that element is among its competing phases.", "r²SCAN can give a metal moments that are too large, or that the real one lacks, and can choose the wrong order."], "caution": "Some of these results are doubtful; see the notes after them.", "values": {"sites": {"Sb": {"isomer_shift_mm_per_s": -1.06, "quadrupole_coupling_mm_per_s": -3.0, "Vzz_1e21_V_per_m2": 6.85, "asymmetry": 0.01, "Vzz_axis": "along c", "contact_hyperfine_field_T": null}}}, "structure": {"cell": {"a": 6.264, "c": 10.115}, "sites": [["Mg", "2g", 0, 0, 0.2517], ["Mg", "3j", 0.8351, 0.1649, 0], ["Mg", "3k", 0.8329, 0.1671, 0.5], ["Mg", "6n", 0.4966, 0.5034, 0.2373], ["Co", "1c", "1/3", "2/3", 0], ["Sb", "1d", "1/3", "2/3", 0.5]], "relaxed_in": "r²SCAN", "starting_structure": "a calculated one from the Alexandria database"}, "ground_state": {"method": "r²SCAN", "program": "dft", "energy_above_hull_meV_per_atom": 114, "magnetic_order": "antiferromagnetic"}, "notes_on_the_results": {"notes": ["At Sb, a coarser mesh of k-points changes the quadrupole coupling by 0.52 mm/s.", "At Sb the calculation gives a contact hyperfine field of zero.", "The isomer shift is against InSb, from the density at the nucleus by a straight line that is fitted to the measured shifts of 16 sites. How well it ranks similar crystals hasn't been tested.", "The remaining notes are on the crystal's structure and ground state.", "In its magnetic order, a distortion strains the crystal by up to 0.2% and shifts atoms by up to 0.02 Å, which is averaged out in the structure that is given."]}, "run_times": {"this_property": ["r²SCAN single point with electric field gradients (32 atoms, 160 k-points, spin-polarised): 1.9 min on 16 vCPUs (Intel Xeon).", "r²SCAN single point with electric field gradients on a coarser k-mesh as a check (32 atoms, 80 k-points, spin-polarised): 62 s on 16 vCPUs (Intel Xeon).", "Together these used 47 vCPU-minutes."]}}